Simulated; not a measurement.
{"formula": "C18H22Br4Hg2S2", "space_group": "P-1", "property": "band gap under pressure", "method": {"name": "r²SCAN+rVV10, from cells of slightly less and more volume with the shape and atoms relaxed, at 0 K", "program": "dft", "known_error": "In our tests of r²SCAN on nine mostly stiff crystals without moments, the gap's dE/d ln V was on average 1.0 eV from the measured one and its dE/dP 7 meV per GPa, though a soft crystal's error per GPa can be many times that."}, "notes": ["Its molecules, chains or layers are only weakly bound to one another, so the modulus, and any slope per GPa, is rough.", "The slopes leave out spin–orbit coupling, which can change them.", "The remaining notes are on the crystal's structure and ground state.", "The gap in r²SCAN+rVV10 is typically 20 to 30% too narrow, by our tests."], "caution": "Some of these results are doubtful; see the notes after them.", "values": {"gap_slope_with_pressure_meV_per_GPa": -43.6, "gap_slope_with_log_volume_eV": 0.56, "least_direct_gap_slope_with_log_volume_eV": 0.47, "hydrostatic_bulk_modulus_GPa": 12.8}, "structure": {"cell": {"a": 7.704, "b": 8.598, "c": 9.73, "alpha": 71.22, "beta": 73.22, "gamma": 91.5}, "sites": [["Hg", "2i", 0.2342, 0.5121, 0.0487], ["C", "2i", 0.0191, 0.833, 0.2841], ["C", "2i", 0.065, 0.1488, 0.5753], ["C", "2i", 0.0772, 0.1464, 0.8207], ["C", "2i", 0.2083, 0.7863, 0.2499], ["C", "2i", 0.2417, 0.1079, 0.5407], ["C", "2i", 0.2538, 0.1044, 0.7863], ["C", "2i", 0.3359, 0.0848, 0.6466], ["C", "2i", 0.4127, 0.5215, 0.3297], ["C", "2i", 0.4092, 0.5204, 0.4867], ["H", "2i", 0.0086, 0.8337, 0.5074], ["H", "2i", 0.0136, 0.1617, 0.93], ["H", "2i", 0.2907, 0.8437, 0.1302], ["H", "2i", 0.2802, 0.8166, 0.3214], ["H", "2i", 0.3048, 0.0952, 0.4304], ["H", "2i", 0.297, 0.4296, 0.5746], ["H", "2i", 0.3263, 0.0862, 0.8696], ["H", "2i", 0.3836, 0.6409, 0.498], ["H", "2i", 0.4348, 0.401, 0.3176], ["H", "2i", 0.4723, 0.0492, 0.6211], ["H", "2i", 0.5186, 0.6146, 0.2373], ["S", "2i", 0.1935, 0.56, 0.3001], ["Br", "2i", 0.1527, 0.6626, 0.8072], ["Br", "2i", 0.4008, 0.242, 0.0886]], "relaxed_in": "r²SCAN+rVV10", "starting_structure": "a measured one from the Crystallography Open Database"}, "ground_state": {"method": "r²SCAN+rVV10", "program": "dft", "energy_above_hull_meV_per_atom": 86, "band_gap_eV": 3.15, "band_gap_with_spin_orbit_eV": 3.13, "magnetic_order": "none"}, "notes_on_the_results": {"notes": ["With 2% less and more volume (steps of 0.02 in ln V), and the shape and atoms relaxed, the pressure changes by +0.28 and −0.23 GPa, which is a bulk modulus of 12.8 GPa. Each 1% of volume changes a by 0.27%, b by 0.40% and c by 0.17%, and the angles too.", "The r²SCAN+rVV10 gap changes by −12 meV when squeezed and by +10 meV when stretched, so dE/d ln V is 0.56 eV and dE/dP is −43.6 meV per GPa.", "The least direct gap changes by −10 meV when squeezed and by +9 meV when stretched, so its dE/d ln V is 0.47 eV and its dE/dP is −36.4 meV per GPa.", "A slope of under 1 eV in the volume is within the method's error, so even its sign is unsure."]}, "run_times": {"this_property": ["r²SCAN+rVV10 relaxation in a fixed cell, 11 runs (48 atoms, 80 k-points): from 24 s (1 step) to 95 s (9 steps) on 16 vCPUs (AMD EPYC), summing to 12 min.", "r²SCAN+rVV10 single point with band energies, 3 runs (48 atoms, 18 k-points): from 14 s (bands at 65 k-points) to 21 s (bands at 64 k-points) on 16 vCPUs (AMD EPYC), summing to 51 s.", "Together these used 3.3 vCPU-hours."]}}